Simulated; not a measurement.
{"formula": "(NH4)2SnF6", "space_group": "P-3m1", "property": "Bader charges", "method": {"name": "r²SCAN+rVV10, with Bader's analysis of the density", "program": "our DFT code", "known_error": "In our tests on over 100 crystals, our DFT code's and VASP's mean charges of an element differed by 0.01 e in the median, and by about 0.3 e at most, in perchlorates, where our DFT code's match a calculation with all the electrons."}, "notes": ["A Bader charge is not an oxidation state: in a salt it's usually smaller, and in an alloy it also counts how the atoms share the space.", "Our own script averages the atoms' charges, and gives any maximum of the density on a bond between two like atoms of a non-metal or metalloid to those atoms.", "The values leave out spin–orbit coupling.", "The remaining notes are on the crystal's structure and ground state.", "In a crystal of molecules, the gap in r²SCAN+rVV10 was typically 35 to 45% narrower than by G₀W₀ in our tests."], "structure": {"cell": {"a": 5.974, "c": 4.67}, "sites": [["N", "2d", "1/3", "2/3", 0.3037], ["H", "2d", "1/3", "2/3", 0.0847], ["H", "6i", 0.2409, 0.7591, 0.3816], ["Sn", "1a", 0, 0, 0], ["F", "6i", 0.1579, 0.8421, 0.7634]], "relaxed_in": "r²SCAN+rVV10", "starting_structure": "a calculated one from the Materials Project"}, "values": {"mean_charges_e": {"N": -1.14, "H": 0.51, "Sn": 2.82, "F": -0.77}, "mean_basin_volumes_Å3": {"N": 14.0, "H": 2.3, "Sn": 9.2, "F": 14.7}}, "ground_state": {"method": "r²SCAN+rVV10", "program": "our DFT code", "energy_above_hull_meV_per_atom": 0, "magnetic_order": "none"}, "run_times": {"this_property": ["Our DFT code, r²SCAN+rVV10 single point with Bader charges (17 atoms, 384 k-points): 19 s on 4 vCPUs (Intel Xeon)."]}}